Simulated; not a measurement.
{"formula": "Nb4MoFe", "space_group": "P4/mmm", "property": "orbital make-up of the electronic states", "method": {"name": "r²SCAN, with Löwdin's projections of the states", "program": "our DFT code", "known_error": "In our tests on 61 crystals, our DFT code and VASP agreed within 0.05 eV on a centre and 1 point on a share nine times in ten, but another choice of orbitals often changes a share by 10 to 60% of itself, and typically moves a centre by 0.1 eV, or by 0.3 for an early metal's d and 0.7 for a metal's p."}, "notes": ["Our DFT code projects the states on free atoms' orbitals, made orthogonal by Löwdin's method, and our own script averages over energy, so counts and shares are approximate.", "A shell's centre is the mean energy of the middle 80% of its filled states, over all its element's atoms, and its marks are the means around their 10% and 90% points. Its count includes its share of the bonds, so a formally empty shell has one too.", "Energies are from the Fermi level, and states are counted down to −12 eV, or −17 for Nb 4d and Mo 4d. A shell may have gaps between its marks, so its centre is a mean and needn't be a level. Weight in a distant band can pull a mark far out, and the centre too.", "Densities of states are of both spins, and are converged to about 5%, except beside narrow peaks and in dips. Those at the Fermi level are averaged over about 0.1 eV, so beside a steep edge they take in its tail.", "The rest of the states lies in shells that aren't named, such as most elements' outer s, or in no orbital, as between the atoms. Most metals' empty p shells aren't projected on, so their neighbours' counts and shares take in part of that weight.", "The remaining notes are on the crystal's structure and ground state.", "r²SCAN puts the magnetic metals Cr, Fe and Co too low in energy beside many of their compounds, so one that has been made can seem unstable, most of all where that element is among its competing phases.", "r²SCAN can give a metal moments that are too large, or that the real one lacks, and can choose the wrong order."], "values": {"filled_shells": {"Nb 4d": {"electrons_per_atom": 4.2, "centre_eV": -2.08, "lower_mark_eV": -3.8, "upper_mark_eV": -0.5}, "Mo 4d": {"electrons_per_atom": 5.3, "centre_eV": -2.06, "lower_mark_eV": -3.7, "upper_mark_eV": -0.6}, "Fe 3d": {"electrons_per_atom": 6.7, "centre_eV": -2.23, "lower_mark_eV": -3.6, "upper_mark_eV": -0.7}}, "states_at_the_fermi_level_per_eV_per_atom": 0.67, "mean_states_per_eV_per_atom_in_ranges_from_the_fermi_level": {"−1.5 to 0 eV": 1.22, "−0.3 to 0 eV": 0.76, "0 to 0.3 eV": 0.65, "0 to 1.5 eV": 0.72}, "shares_at_the_fermi_level_percent": {"Nb 4d": 62, "Fe 3d": 10, "Mo 4d": 10, "the rest": 18}, "states_at_the_fermi_level_per_eV_per_atom_of_its_element": {"Nb 4d": 0.62, "Mo 4d": 0.41, "Fe 3d": 0.42}}, "structure": {"cell": {"a": 3.203, "c": 9.666}, "sites": [["Nb", "2g", 0, 0, 0.3452], ["Nb", "2h", 0.5, 0.5, 0.1645], ["Mo", "1a", 0, 0, 0], ["Fe", "1d", 0.5, 0.5, 0.5]], "relaxed_in": "r²SCAN", "starting_structure": "a guess, made by putting other elements into a known structure and scaling its cell"}, "ground_state": {"method": "r²SCAN", "program": "our DFT code", "energy_above_hull_meV_per_atom": 39, "magnetic_order": "antiferromagnetic"}, "notes_on_the_results": {"notes": ["Within 1.5 eV of the Fermi level the density of states, per eV and atom and averaged over about 0.1 eV, is highest (1.50) at −0.65 eV. Within 1.5 eV of the Fermi level it is lowest (0.62) at +1.05 eV."]}, "run_times": {"this_property": ["Our DFT code, r²SCAN single point with density of states (12 atoms, 363 k-points, 1,600-point k-mesh for the density of states, spin-polarised): 43 s on 16 vCPUs (AMD EPYC)."]}}